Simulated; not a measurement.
{"formula": "Y2SnSb", "space_group": "Cmcm", "property": "plasma frequency and Fermi velocity", "method": {"name": "r²SCAN+rVV10", "program": "The DFT code and BoltzTraP2 26.3.1", "known_error": "In our tests on 28 metals, its plasma frequencies missed the measured ones by 13% in the median and were mostly too high, most of all in the magnets Fe and FeSn, at 1.7 and 2.6 times the measured."}, "notes": ["BoltzTraP2 interpolated the bands from 1076 irreducible k-points. The sums over the Fermi surface are at 300 K, without spin–orbit coupling. The plasma frequency is Drude's, unscreened. All electrons are taken to have one mean free path λ, which isn't calculated. Correlations that make electrons heavier are left out."], "values": {"plasma_frequency_eV": 2.62, "rms_fermi_velocity_1e5_m_per_s": 4.62, "resistivity_times_mean_free_path_1e-16_ohm_m2": 36.0, "lowest_plasma_frequency_eV": 1.96, "highest_plasma_frequency_eV": 3.47, "resistivity_times_mean_free_path_along_best_axis_1e-16_ohm_m2": 19.8, "resistivity_times_mean_free_path_along_worst_axis_1e-16_ohm_m2": 65.4}, "structure": {"cell": {"a": 4.454, "b": 23.763, "c": 4.305}, "sites": [["Y", "4c", 0, 0.0625, 0.25], ["Y", "4c", 0, 0.3164, 0.25], ["Sn", "4c", 0, 0.4536, 0.25], ["Sb", "4c", 0, 0.1879, 0.25]], "relaxed_in": "r²SCAN+rVV10", "starting_structure": "a calculated one from the Alexandria database"}, "ground_state": {"method": "r²SCAN+rVV10", "program": "dft", "energy_above_hull_meV_per_atom": 14, "magnetic_order": "none"}, "notes_on_the_results": {"notes": ["The plasma frequency is 3.47 eV along c, 2.18 along b and 1.96 along a, with a root mean square of 2.62. On their own k-mesh, these sums have 0.35 states per eV and atom at the Fermi level.", "The resistivity times λ is 19.8 × 10⁻¹⁶ Ω m² along c, 56.4 along b and 65.4 along a, with a harmonic mean of 36.0."]}, "run_times": {"this_property": ["r²SCAN+rVV10 single point with band energies, 7 runs (8 atoms, 243 k-points): from 8 s (bands at 75 k-points) to 20 s (bands at 1,076 k-points) on 16 vCPUs (AMD EPYC), summing to 1.7 min.", "BoltzTraP2, band interpolation and Boltzmann transport, 4 runs (8 atoms, 5 bands): from 3 s (162 irreducible k-points) to 9 s (1,076 irreducible k-points) on 4 vCPUs (AMD EPYC), summing to 22 s.", "Together these used 28 vCPU-minutes."]}}